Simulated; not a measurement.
{"formula": "BaRu(BO3)2", "space_group": "R-3c", "property": "orbital make-up of the electronic states", "method": {"name": "r²SCAN, with Löwdin's projections of the states", "program": "our DFT code", "known_error": "In our tests on 61 crystals, our DFT code and VASP agreed within 0.05 eV on a centre and 1 point on a share nine times in ten, but another choice of orbitals often changes a share by 10 to 60% of itself, and typically moves a centre by 0.1 eV, or by 0.3 for an early metal's d and 0.7 for a metal's p."}, "notes": ["Our DFT code projects the states on free atoms' orbitals, made orthogonal by Löwdin's method, and our own script averages over energy, so counts and shares are approximate.", "A shell's centre is the mean energy of the middle 80% of its filled states, over all its element's atoms, and its marks are the means around their 10% and 90% points. Its count includes its share of the bonds, so a formally empty shell has one too.", "What a shell has below the lowest energy that is counted, as in the 2s bands of N, O and F, is left out, so its count can be short.", "Energies are from the valence-band top, and states are counted down to −12 eV, or −17 for Ba 5p. A shell may have gaps between its marks, so its centre is a mean and needn't be a level. Weight in a distant band can pull a mark far out, and the centre too.", "The shares of the highest filled and the lowest empty state are means over any states that are degenerate with them. Those within 0.3 eV can differ, since a flatter band nearby can outweigh that state.", "The rest of the states lies in shells that aren't named, such as most elements' outer s, or in no orbital, as between the atoms. Most metals' empty p shells aren't projected on, so their neighbours' counts and shares take in part of that weight.", "The empty d shell of Ba is projected on for the shares, and not for the counts.", "The d shell of Ba is wide enough to take in part of the neighbours' states, so its weight in the filled states can be too high.", "These states are calculated without spin–orbit coupling, which would split Ba 5p.", "The remaining notes are on the crystal's structure and ground state.", "r²SCAN can choose the wrong magnetic order, or give one to a crystal that really has none."], "caution": "The crystal's structure or ground state is in some doubt; see the notes after the results.", "structure": {"cell": {"a": 5.008, "c": 34.164}, "sites": [["Ba", "6a", 0, 0, 0.25], ["Ru", "6b", 0, 0, 0], ["B", "12c", 0, 0, 0.1356], ["O", "36f", 0.0298, 0.4388, 0.2996]], "relaxed_in": "r²SCAN", "starting_structure": "a calculated one from the Open Quantum Materials Database"}, "values": {"filled_shells": {"Ba 5p": {"electrons_per_atom": 5.9, "centre_eV": -12.17, "lower_mark_eV": -12.2, "upper_mark_eV": -10.9}, "Ru 4d": {"electrons_per_atom": 5.8, "centre_eV": -3.89, "lower_mark_eV": -8.1, "upper_mark_eV": -0.5}, "B 2p": {"electrons_per_atom": 1.0, "centre_eV": -6.29, "lower_mark_eV": -7.8, "upper_mark_eV": -3.5}, "O 2p": {"electrons_per_atom": 4.9, "centre_eV": -4.75, "lower_mark_eV": -8.0, "upper_mark_eV": -2.3}}, "shares_within_0.3_eV_of_the_valence_band_top_percent": {"Ru 4d": 71, "O 2p": 24, "B 2p": 3, "Ba 5d": 1, "the rest": 2}, "shares_within_0.3_eV_of_the_conduction_band_bottom_percent": {"Ru 4d": 72, "O 2p": 22, "B 2p": 2, "Ba 5d": 1, "the rest": 2}, "shares_of_the_highest_filled_state_percent": {"Ru 4d": 67, "O 2p": 29, "Ba 5d": 2, "B 2p": 1, "the rest": 2}, "shares_of_the_lowest_empty_state_percent": {"Ru 4d": 80, "O 2p": 16, "B 2p": 2, "Ba 5d": 1, "the rest": 2}}, "ground_state": {"method": "r²SCAN", "program": "our DFT code", "energy_above_hull_meV_per_atom": 69, "magnetic_order": "antiferromagnetic"}, "notes_on_the_results": {"notes": ["The highest energy at which Ba 5p holds most of the states is −12.01 eV, and the next band begins 2.85 eV above that.", "The remaining notes are on the crystal's structure and ground state.", "Without a U, the gap in r²SCAN of a compound with moments on an open d shell can be several times too narrow.", "The ground state leaves out spin–orbit coupling, which is strong on Ru, and can change or remove the moments, and with them the order and any gap."]}, "run_times": {"this_property": ["Our DFT code, r²SCAN single point with density of states, 2 runs (20 atoms, 7×7×7 k-mesh, 13×13×13 k-mesh for the density of states, spin-polarised): 2.4 to 3.7 min each on 16 vCPUs (Intel Xeon).", "Of these, the runs added for the analysis of the shells (methods run: r²SCAN) used 39 vCPU-minutes.", "Of these, the runs added for the analysis of the band edges (methods run: r²SCAN) used 59 vCPU-minutes.", "A calculation may also rest on runs that weren't added for it."]}}